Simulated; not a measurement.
{"formula": "Sc5CS4", "space_group": "I4/mmm", "property": "electric field gradients and quadrupole couplings", "method": {"name": "r²SCAN", "program": "dft", "known_error": "In our tests on 74 crystals, 83 quadrupole couplings of various elements lay typically 10% from the measured ones, and within 25% four times in five, though small ones can be far off."}, "notes": ["The gradients are for atoms at rest. Vzz is the tensor's principal value of largest size. A coupling is the size of eQVzz/h, for the isotope's tabulated quadrupole moment Q (Stone, IAEA, INDC(NDS)-0833, 2021). A site's number counts its element's sites in the structure's order."], "caution": "Some of these results are doubtful; see the notes after them.", "values": {"sites": {"Sc1": {"Vzz_1e21_V_per_m2": 2.14, "asymmetry": 0.0, "Vzz_axis": "along c (towards a neighbouring S)", "isotope": "45Sc", "quadrupole_coupling_size_MHz": 11.4, "highest_NQR_line_MHz": 2.44}, "Sc2": {"Vzz_1e21_V_per_m2": 1.25, "asymmetry": 0.0, "Vzz_axis": "along c (towards a neighbouring S)", "isotope": "45Sc", "quadrupole_coupling_size_MHz": 6.63, "highest_NQR_line_MHz": 1.42}, "Sc3": {"Vzz_1e21_V_per_m2": -2.31, "asymmetry": 0.0, "Vzz_axis": "along c (towards a neighbouring C)", "isotope": "45Sc", "quadrupole_coupling_size_MHz": 12.3, "highest_NQR_line_MHz": 2.64}, "C": {"Vzz_1e21_V_per_m2": -2.05, "asymmetry": 0.0}, "S1": {"Vzz_1e21_V_per_m2": 0.14, "asymmetry": 0.0, "isotope": "33S", "quadrupole_coupling_size_MHz": 0.235, "highest_NQR_line_MHz": 0.117}, "S2": {"Vzz_1e21_V_per_m2": 1.29, "asymmetry": 0.0, "isotope": "33S", "quadrupole_coupling_size_MHz": 2.17, "highest_NQR_line_MHz": 1.08}}}, "structure": {"cell": {"a": 3.613, "c": 25.867}, "sites": [["Sc", "2a", 0, 0, 0], ["Sc", "4e", 0, 0, 0.2028], ["Sc", "4e", 0, 0, 0.4158], ["C", "2b", 0, 0, 0.5], ["S", "4e", 0, 0, 0.0995], ["S", "4e", 0, 0, 0.3037]], "relaxed_in": "r²SCAN", "starting_structure": "a calculated one from the Alexandria database"}, "ground_state": {"method": "r²SCAN", "program": "dft", "energy_above_hull_meV_per_atom": 76, "magnetic_order": "none"}, "notes_on_the_results": {"notes": ["At C, S1 and S2, a coarser mesh of k-points may change the gradient by up to a quarter, or by 0.04 × 10²¹ V/m² where it is small.", "The remaining notes are on the crystal's structure and ground state.", "Another structure of this formula, one from OQMD in space group I4/m, lies 52 meV per atom below the crystal."]}, "run_times": {"this_property": ["r²SCAN single point with electric field gradients, 2 runs (10 atoms): 5 s (2,304 k-points) and 8 s (1,323 k-points) on 16 vCPUs."]}}